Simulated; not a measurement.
{"property": "capture of carriers at a defect's level", "host": "wurtzite GaN", "formula": "GaN", "space_group": "P6_3mc", "defect": "As on a site of N next to P on a site of N", "symbol": "As_N–P_N", "level": "(+2/+1)", "series": ["Capture at the levels of As_N–P_N in wurtzite GaN", "Capture at the (+2/+1) level of As_N in wurtzite GaN, alone and with a neighbouring defect", "Capture at the (+2/+1) level of P_N in wurtzite GaN, alone and with a neighbouring defect"], "method": "Every value is calculated by DFT, and not measured, in our plane-wave PAW DFT code. Each is under its method's name: the screened hybrid HSE06; DD-r²SCAN, which is r²SCAN with a share of 1/ε∞ = 0.184 of unscreened exact exchange; the middle-range hybrid HISS; or plain r²SCAN, whose gap is too narrow. The cell has 156 sites, on r²SCAN's lattice, with one mean-value k-point and smooth cutoffs centred on 480 eV (HSE06 and HISS) and 510 eV (DD-r²SCAN and r²SCAN). Each charge's start came from a search of many sites, shapes and spins in r²SCAN and HSE06, on an earlier build. HSE06 relaxed those starts. To find two states that a downhill path joins, one charge's structure is then given the other charge and relaxed. Each method relaxed both states at those spins, and followed each along the line through the minima, with closed shells kept unpolarised. Lower electronic states were searched for at both minima's structures, and not at the other points. The points take a looser SCF tolerance than the default, which moved a test's energy by under 0.2 meV. Where the carrier leaves its orbital on the defect, the difference of the two curves is extended as a straight line. Levels have Kumagai and Oba's correction (Phys. Rev. B 89, 195205), and count from that method's own band edges. The ions beyond the cell are added, as a second vibration that a point charge displaces, to the relaxation energies, Huang–Rhys factors, light, barriers and cross-sections. Cross-sections follow Alkauskas, Yan and Van de Walle (Phys. Rev. B 90, 075202), on each method's anharmonic curves. All take HSE06's electron–phonon coupling with the bands within 26 meV of the edge, uncorrected for the cell's charge, and a point charge's Sommerfeld factor at HSE06's harmonic mean mass. That analysis is by our own code. There is no spin–orbit coupling, dispersion term, vibrational entropy or narrowing of the gap by vibrations.", "lab_check": {"result": "This kind missed most of the marks that were set before it was compared with measurements. Only its levels passed. The figures are HSE06's, mostly for Si, Ge and GaN, and no gate oxide or silicon nitride was checked.", "levels": "Passed in HSE06 and DD-r²SCAN, and missed in the other two. 55 of 57 were found, and missed by 0.13 eV on average (10% of the gap), and by up to 0.67. DD-r²SCAN's missed by 0.13, HISS's by 0.18 and r²SCAN's by 0.28. Differences within a host missed by 0.14 eV, which is 90% of their mean size, though those over 0.2 eV had the right sign in 93% of pairs. The only three in oxides (Ga₂O₃ and ZnO) were all about 0.4 eV too shallow (34 to 71% of their depth). HSE06's gaps of GaN and AlN are 8% too narrow, and the other hybrids' 5 to 16% too wide. Oxides' gaps may be further off.", "relaxation_energies": "Missed. 20 were too large by 0.17 eV on average (53% of the measured mean), as an offset and not a factor, and the other hybrids' were larger still. In GaN about 0.07 eV of that comes from how the measured ones are defined. Changes within a host were good to 28%, and those over 0.1 eV had the right sign in 96% of pairs. Ten phonon energies were 37% too low, largely as they leave out the ions beyond the cell.", "light": "Missed. All 16 energies were too low, by 0.45 eV on average (17%; DD-r²SCAN's missed by 12% and HISS's by 11%) and by up to 1.3 in ZnO, though changes over 0.2 eV within a host all had the right sign. Ten widths in GaN were within 11% on average, but their order was unreliable.", "cross_sections": "Missed badly. 30 of 44 got a value. The 16 that release under three times their relaxation energy were off by a median factor of 10, and by up to 10⁵. The other 14 were off by a median factor of about 6,000, and by up to 10¹⁰ or more, nearly all too low, as were all 7 at attractive centres.", "barriers": "Missed. The cross-sections' own had a value for only 11, which missed by 0.02 eV on average, or as much as their size. Of the 16 classical barriers on the curves, 8 were under 0.1 eV, and the rest were 0.12 to 2.3 eV. So a high barrier or a small cross-section here doesn't show that the real capture is slow."}, "known_error": "A random sample, of 69 levels of 25 defects, was repeated in HSE06 in a cell about twice as large, at one k-point. In gaps over 2 eV the levels moved by 0.3% of the gap on average, the relaxation energies by 1.5% of their mean and the barriers by 5% of theirs. In narrower gaps those were 1.3%, 7% and 27%, the last mostly in a few cases. Cross-sections typically moved under twofold, but at worst by over 10⁵ (in Ge). By the later, fuller set of those repeats, about one in nine distances between the minima, and one in seven Huang–Rhys factors, moved by 10% or more. Searching 26 crossings in all coordinates changed their barriers by about 20% of their mean, and lowered 5 by over 0.1 eV. In a small cell, VASP's HSE06 repeated 172 sums of the two relaxation energies to 0.3% of their mean in the wider gaps, and to 0.5% in the narrower. In one more it ended in another electronic state, and was 55% higher. A barrier that rests on an extended curve is rough. Searching 61 defects again, with three times the random moves, found a lower state at 7 of their 183 stable charges (4%).", "definitions": "Q is the mass-weighted distance along the straight line from the higher charge's minimum (x = 0) to the lower's (x = 1). A charge's relaxation energy is its energy at the other's structure above its own minimum. Its phonon energy is from the cell's curvature along Q about that minimum, and its Huang–Rhys factor counts the phonons in its relaxation. A barrier on the curves is the least classical energy at which the two states meet, with the carrier at its band's edge. Tunnelling or a crossing off the line can make a real activation energy far lower, and a repulsive centre's field adds to it. Marcus's is (released − λ)²/4λ, for the mean relaxation energy λ, where the two are within twofold. A capture is inverted if it releases more than the final charge's relaxation energy. Light's energies are vertical ones, between the level and that band's edge. They're given where they lie in the gap and both charges keep the carrier on the defect, and don't show that it glows. A width is at half height, for a Gaussian. It takes one vibration along the line for all those in the cell, and so is narrower than they would give wherever soft and stiff ones both take part. A cross-section is for direct capture by many phonons alone, into one final structure, and is the coefficient over √(3kT/m), with the density-of-states mass. It leaves out capture through excited or hydrogen-like states, other vibrations, Auger capture and light, so a real one can be far larger. The carrier is taken to be in its band, though many oxides trap holes by themselves. A host's atom between the sites, with an empty site beside it, has sometimes just swung aside by about 1 Å, with its bonds whole. A small v is a vacancy.", "band_gap_eV": {"HSE06": 3.21, "DD-r²SCAN": 3.69, "HISS": 4.06, "r²SCAN": 2.36}, "level_above_valence_band_eV": {"HSE06": 0.99, "DD-r²SCAN": 1.08, "HISS": 1.25, "r²SCAN": 0.35}, "distance_between_the_minima_u½Å": {"HSE06": 3.96, "DD-r²SCAN": 3.99, "HISS": 3.97, "r²SCAN": 4.1}, "longest_move_of_an_atom_Å": {"HSE06": 0.31, "DD-r²SCAN": 0.32, "HISS": 0.32, "r²SCAN": 0.31}, "part_of_each_relaxation_energy_from_ions_beyond_the_cell_eV": 0.14, "states": [{"charge": 2, "net_spin_μB": 0, "structure_in_HSE06": "One As lies 0.40 Å from a 4-fold site of N, with 4 Ga at 2.32 to 2.56 Å and 1 P at 2.41 Å. One P lies 0.40 Å from a 4-fold site of N, with 4 Ga at 2.26 to 2.52 Å and 1 As at 2.41 Å. Those two atoms are 2.41 Å apart.", "relaxation_energy_eV": {"HSE06": 0.9, "DD-r²SCAN": 0.88, "HISS": 1.03, "r²SCAN": 0.64}, "phonon_energy_meV": {"HSE06": 27, "DD-r²SCAN": 27, "HISS": 29, "r²SCAN": 23}, "Huang_Rhys_factor": {"HSE06": 29.0, "DD-r²SCAN": 29.0, "HISS": 32.0, "r²SCAN": 23.0}}, {"charge": 1, "net_spin_μB": 1, "structure_in_HSE06": "One As lies on a 4-fold site of N, with 4 Ga at 2.28 to 2.35 Å. One P lies on a 4-fold site of N, with 4 Ga at 2.23 to 2.28 Å. Those two atoms are 3.00 Å apart.", "relaxation_energy_eV": {"HSE06": 1.13, "DD-r²SCAN": 1.19, "HISS": 1.3, "r²SCAN": 1.04}, "phonon_energy_meV": {"HSE06": 23, "DD-r²SCAN": 23, "HISS": 25, "r²SCAN": 21}, "Huang_Rhys_factor": {"HSE06": 45.0, "DD-r²SCAN": 47.0, "HISS": 48.0, "r²SCAN": 45.0}}], "electron_capture": {"reaction": "As_N–P_N(+2) + e⁻ → As_N–P_N(+1)", "centre": "attractive", "energy_released_eV": {"HSE06": 2.22, "DD-r²SCAN": 2.61, "HISS": 2.81, "r²SCAN": 2.01}, "Marcus's_barrier_eV": {"HSE06": 0.36, "DD-r²SCAN": 0.6, "HISS": 0.57, "r²SCAN": 0.41}, "emitted_light_eV": {"HSE06": 1.09, "DD-r²SCAN": 1.42, "HISS": 1.5, "r²SCAN": 0.97}, "its_width_at_0_K_eV": {"HSE06": 0.44, "DD-r²SCAN": 0.46, "HISS": 0.48, "r²SCAN": 0.43}, "absorbed_light_that_frees_the_carrier_eV": {"HSE06": 3.12, "DD-r²SCAN": 3.49, "HISS": 3.84}, "doubts_on_the_cross_section": "An attractive centre often captures much faster through its hydrogen-like states.", "direct_multiphonon_cross_section_at_300_K_cm²": {"HSE06": 6.2e-19, "DD-r²SCAN": 4.7e-21, "HISS": 1.7e-21, "r²SCAN": 4.3e-18}, "its_range_among_the_hybrids_in_decades": 2.6, "in_HSE06": {"coupling_eV_per_u½Å": 0.0042, "coupling_taken_at": "As_N–P_N(+1)", "Sommerfeld_factor_at_300_K": 15.0, "coefficient_at_300_K_cm³_per_s": 1.6e-11, "cross_section_cm²": {"150 K": 2.1e-19, "450 K": 1.9e-18}, "its_activation_energy_near_300_K_eV": 0.06}}, "hole_capture": {"reaction": "As_N–P_N(+1) + h⁺ → As_N–P_N(+2)", "centre": "repulsive", "energy_released_eV": {"HSE06": 0.99, "DD-r²SCAN": 1.08, "HISS": 1.25, "r²SCAN": 0.35}, "barrier_on_the_curves_eV": {"HSE06": 0.0, "DD-r²SCAN": 0.02, "HISS": 0.02, "r²SCAN": 0.06}, "Marcus's_barrier_eV": {"HSE06": 0.0, "DD-r²SCAN": 0.0, "HISS": 0.0, "r²SCAN": 0.07}, "emitted_light_eV": {"HSE06": 0.09, "DD-r²SCAN": 0.2, "HISS": 0.22}, "absorbed_light_that_frees_the_carrier_eV": {"HSE06": 2.12, "DD-r²SCAN": 2.27, "HISS": 2.55, "r²SCAN": 1.4}, "direct_multiphonon_cross_section_at_300_K_cm²": {"HSE06": 3.8e-16, "DD-r²SCAN": 2.4e-16, "HISS": 2.2e-16, "r²SCAN": 6e-17}, "its_range_among_the_hybrids_in_decades": 0.2, "in_HSE06": {"coupling_eV_per_u½Å": 0.035, "coupling_taken_at": "As_N–P_N(+2)", "Sommerfeld_factor_at_300_K": 0.0056, "coefficient_at_300_K_cm³_per_s": 3.8e-09, "cross_section_cm²": {"150 K": 8.3e-17, "450 K": 6.9e-16}, "its_activation_energy_near_300_K_eV": 0.05}}, "agreement_between_methods": {"the_level_lies": {"in the gap's lower half": "HSE06, DD-r²SCAN, HISS and r²SCAN"}, "the_lower_barrier_on_the_curves_is": {"the hole's": "HSE06, DD-r²SCAN, HISS and r²SCAN"}, "the_electron's_capture_is": {"inverted": "HSE06, DD-r²SCAN, HISS and r²SCAN"}, "the_hole's_capture_is": {"inverted": "HSE06, DD-r²SCAN and HISS", "not inverted": "r²SCAN"}, "range_of_λ_among_the_hybrids_as_percent_of_its_mean": 14}, "atoms_in_HSE06": {"orbital_that_takes_the_carrier": "By Löwdin's projections at x = 0.5 and one k-point, which can make like atoms differ, it has 29% on As1 (mostly p), 25% on P1 (mostly p), 6% on Ga7 (mostly p) and 6% on Ga6 (mostly p), and 4% on the half of the atoms that is furthest from the defect.", "bonds_and_near_distances_that_change_most_Å_from_+2_to_+1": ["As1–P1 2.413 → 3.003", "Ga6–P1 2.518 → 2.281", "Ga7–As1 2.556 → 2.346", "Ga2–Ga8 2.696 → 2.829", "Ga2–As1 2.338 → 2.297", "N2–Ga9 1.987 → 1.947"], "columns": "atom | place at x = 0, in Å from the defect's middle | move to x = 1, in Å | moments at x = 0 and 1, in μB | Bader charges likewise", "nearest_atoms": ["As1 | -1.21 0.00 -0.01 | -0.28 0.04 0.03 | 0.00 0.28 | -0.68 -0.85", "P1 | 1.21 0.00 0.01 | 0.31 0.04 0.03 | 0.00 0.22 | -0.89 -1.00", "Ga1 | 1.56 -2.07 0.84 | 0.01 0.03 -0.01 | 0.00 0.01 | 1.55 1.54", "Ga2 | 0.06 1.58 1.16 | -0.01 -0.18 -0.13 | 0.00 0.07 | 1.38 1.32", "Ga3 | 1.57 0.09 -2.23 | 0.01 0.00 0.04 | 0.00 0.01 | 1.57 1.56", "Ga4 | -1.57 -2.12 0.86 | -0.01 0.03 -0.01 | 0.00 0.01 | 1.53 1.52", "Ga5 | -1.57 0.09 -2.31 | -0.01 -0.01 0.04 | 0.00 0.01 | 1.56 1.54", "Ga6 | 3.31 1.13 0.82 | 0.07 -0.02 0.00 | 0.00 0.06 | 1.58 1.53", "Ga7 | -3.33 1.15 0.83 | -0.07 -0.01 0.00 | 0.00 0.07 | 1.56 1.51", "N1 | -4.72 0.07 0.07 | -0.09 0.00 0.00 | 0.00 0.06 | -1.66 -1.66", "N2 | 4.72 0.08 0.09 | 0.10 0.00 0.00 | 0.00 0.05 | -1.66 -1.67", "Ga8 | 0.00 2.94 3.49 | 0.00 -0.03 -0.06 | 0.00 0.00 | 1.68 1.68", "Ga9 | 6.37 1.00 0.72 | 0.04 0.00 0.01 | 0.00 0.01 | 1.69 1.69"]}, "curves_in_HSE06": {"columns": "x | Q in u½Å | the cell's energy in eV above its own minimum, of As_N–P_N(+2) | of As_N–P_N(+1). Brackets mark a point that the curve leaves out, as one charge's electrons are changing their state there or before it, and a dash one that wasn't obtained.", "points": ["-0.93 | -3.68 | 2.675 | –", "-0.75 | -2.97 | 1.463 | (3.829)", "-0.55 | -2.16 | 0.647 | 2.775", "-0.36 | -1.44 | 0.245 | 2.015", "0.00 | 0.00 | 0.000 | 0.991", "0.25 | 0.99 | 0.072 | 0.539", "0.50 | 1.98 | 0.246 | 0.236", "0.75 | 2.97 | 0.479 | 0.059", "1.00 | 3.96 | 0.755 | 0.000", "1.39 | 5.48 | 1.266 | 0.146", "1.78 | 7.03 | (1.946) | 0.623", "2.14 | 8.46 | (2.839) | 1.433", "2.49 | 9.85 | (4.070) | 2.641"]}, "host_crystal": {"primitive_cell_Å": ["3.1839 0.0000 0.0000", "-1.5920 2.7574 0.0000", "0.0000 0.0000 5.1846"], "supercell_matrix": [[3, -1, 1], [-2, -3, 2], [1, -2, -2]], "nearest_image_Å": 12.6, "means_over_directions_in_r²SCAN": {"optical_permittivity": 5.43, "static_permittivity": 9.95, "mean_longitudinal_optical_phonon_meV": 91}, "masses_of_one_band_and_valley_in_HSE06": {"electron": {"density_of_states": 0.2, "harmonic_mean": 0.2}, "hole": {"density_of_states": 1.4, "harmonic_mean": 0.51}}}, "run_times": ["HSE06 relaxation and search for lower electronic states in our DFT code, 3 runs (156 atoms): 24 to 27 s each on one H100.", "HSE06 in our DFT code: both charges' relaxations, the points of both curves, and the searches for lower electronic states (156 atoms): 181 s on one H100.", "HSE06 relaxation of the perfect supercell, and band edges in the primitive cell, in our DFT code (156 atoms): 19 s on one H200.", "HSE06 electron–phonon couplings with the band edges in our DFT code (156 atoms): 132 s on one H100.", "DD-r²SCAN in our DFT code: both charges' relaxations, the points of both curves, and the searches for lower electronic states (156 atoms): 247 s on one H100.", "DD-r²SCAN relaxation of the perfect supercell, and band edges in the primitive cell, in our DFT code (156 atoms): 17 s on one H200.", "HISS in our DFT code: both charges' relaxations, the points of both curves, and the searches for lower electronic states (156 atoms): 280 s on one H100.", "HISS relaxation of the perfect supercell, and band edges in the primitive cell, in our DFT code (156 atoms): 28 s on one H200.", "r²SCAN in our DFT code: both charges' relaxations, the points of both curves, and the searches for lower electronic states (156 atoms): 874 s on 32 vCPUs (AMD EPYC 9755).", "r²SCAN relaxation of the perfect supercell, and band edges in the primitive cell, in our DFT code (156 atoms): 12 s on one H200."]}